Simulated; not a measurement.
{"formula": "Sn3Sb", "space_group": "P4/mmm", "property": "Mössbauer parameters", "of": {"nucleus": "119Sn"}, "method": {"name": "r²SCAN+rVV10", "program": "dft", "known_error": "In our tests its isomer shifts missed 27 measured ones by 0.12 mm/s on average, and its splittings were typically a quarter off, and too large for tin(II)."}, "notes": ["The parameters are for atoms at rest. Velocities are for the γ ray of 23.87 keV. The splitting has the sign of eQVzz, for the excited level's tabulated quadrupole moment Q of −132 mb (Stone, IAEA, INDC(NDS)-0833, 2021). A site's number counts its element's sites in the structure's order.", "The isomer shift is against CaSnO₃ or SnO₂, from the density at the nucleus by a straight line that is fitted to the measured shifts of 27 sites. How well it ranks similar crystals hasn't been tested.", "Spin–orbit coupling is left out, which can move the gradients at and beside Sn and Sb. In our tests it moved some heavy elements' by next to nothing, and Bi's in Bi₂Se₃ by over half."], "structure": {"cell": {"a": 4.314, "c": 6.085}, "sites": [["Sn", "1a", 0, 0, 0], ["Sn", "1b", 0, 0, 0.5], ["Sn", "1c", 0.5, 0.5, 0], ["Sb", "1d", 0.5, 0.5, 0.5]], "relaxed_in": "r²SCAN+rVV10", "starting_structure": "a calculated one from the Alexandria database"}, "values": {"sites": {"Sn1": {"isomer_shift_mm_per_s": 2.4, "quadrupole_splitting_mm_per_s": 0.08, "Vzz_1e21_V_per_m2": -0.91, "asymmetry": 0, "Vzz_axis": "along c (towards a neighbouring Sn)"}, "Sn2": {"isomer_shift_mm_per_s": 2.49, "quadrupole_splitting_mm_per_s": 0.55, "Vzz_1e21_V_per_m2": -6.63, "asymmetry": 0, "Vzz_axis": "along c (towards a neighbouring Sn)"}, "Sn3": {"isomer_shift_mm_per_s": 2.46, "quadrupole_splitting_mm_per_s": -0.49, "Vzz_1e21_V_per_m2": 5.91, "asymmetry": 0, "Vzz_axis": "along c (towards a neighbouring Sb)"}}, "mean_isomer_shift_mm_per_s": 2.45}, "ground_state": {"method": "r²SCAN+rVV10", "program": "dft", "energy_above_hull_meV_per_atom": 60, "magnetic_order": "none"}, "notes_on_the_results": {"notes": ["By Löwdin's projections, Sn1's valence shell holds 1.51 s and 2.50 p electrons, of which the p orbital along the axis of Vzz holds 0.84 electrons, and the two across it 0.83 each on average; Sn2's valence shell holds 1.57 s and 2.39 p electrons, of which the p orbital along the axis of Vzz holds 0.84 electrons, and the two across it 0.77 each on average; Sn3's valence shell holds 1.54 s and 2.43 p electrons, of which the p orbital along the axis of Vzz holds 0.77 electrons, and the two across it 0.83 each on average. These counts move charge from anions to cations, so they compare only between sites with like neighbours, and to about 0.03 electron. In our tests an imbalance of under 0.2 electron followed the gradient poorly. In a few test crystals an s electron was worth about +3.6 mm/s of shift, and a p electron −0.4."]}, "run_times": {"this_property": ["r²SCAN+rVV10 single point with electric field gradients, 2 runs (4 atoms): 9 s (3,528 k-points) and 16 s (8,788 k-points) on 16 vCPUs (AMD EPYC).", "r²SCAN+rVV10 single point (4 atoms, 1,936 k-points): 20 s on 4 vCPUs (AMD EPYC).", "Together these used 8.0 vCPU-minutes."]}}